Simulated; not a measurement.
{"formula": "MgMnRuGa", "space_group": "F-43m", "property": "Mössbauer parameters", "of": {"nucleus": "99Ru"}, "method": {"name": "r²SCAN", "program": "dft", "known_error": "In our tests its isomer shifts missed 11 measured ones by 0.06 mm/s on average, of a range of 1.9."}, "notes": ["The parameters are for atoms at rest. Velocities are for the γ ray of 89.4 keV. The coupling is eQVzz, for the excited level's tabulated quadrupole moment Q of +231 mb (Stone, IAEA, INDC(NDS)-0833, 2021).", "The hyperfine field rests on the calculated magnetic order, leaves out its orbital and dipolar parts, which can be as large, and isn't given as a value. In our tests on two oxides, with parallel spins, it was 0.9 and 2.9 times the measured one.", "The isomer shift is against Ru metal, from the density at the nucleus by a straight line that is fitted to the measured shifts of 11 sites. Four of those are complex ions, which we calculated in salts of our own choice. We haven't compared this nucleus's calculated couplings with measured ones.", "The gradients are those of the magnetic state, whose order, uneven filling of the orbitals or slight distortion can give a site a gradient or an asymmetry that the structure's symmetry forbids.", "The remaining notes are on the crystal's structure and ground state.", "r²SCAN can give a metal moments that are too large, or that the real one lacks, and can choose the wrong order."], "caution": "The crystal's structure or ground state is in some doubt; see the notes after the results.", "structure": {"cell": {"a": 6.138}, "sites": [["Mg", "4a", 0, 0, 0], ["Mn", "4c", 0.25, 0.25, 0.25], ["Ru", "4d", 0.75, 0.75, 0.75], ["Ga", "4b", 0.5, 0.5, 0.5]], "relaxed_in": "r²SCAN", "starting_structure": "a calculated one from the Open Quantum Materials Database"}, "values": {"sites": {"Ru": {"isomer_shift_mm_per_s": -0.44, "quadrupole_coupling_mm_per_s": -0.03, "Vzz_1e21_V_per_m2": -0.33, "asymmetry": 0, "Vzz_axis": "along ⟨111⟩ (along its bonds to Ga and Mg)", "contact_hyperfine_field_T": null}}}, "ground_state": {"method": "r²SCAN", "program": "dft", "energy_above_hull_meV_per_atom": 40, "magnetic_order": "antiferromagnetic"}, "notes_on_the_results": {"notes": ["At Ru the calculation gives a contact hyperfine field of size 0.5 T.", "By Löwdin's projections, Ru's d orbitals hold 7.83 electrons, and dxy + dx²−y² − (dxz + dyz)/2 − dz² is +0.01, with z along the axis of Vzz. These counts move charge from anions to cations, so they compare only between sites with like neighbours, and to about 0.03 electron. A positive imbalance makes Vzz more positive, but uneven p orbitals, which aren't counted, often outweigh it.", "The structure's symmetry would allow no gradient at Ru, but the magnetic order, or a distortion too slight to be shown, breaks that symmetry.", "The remaining notes are on the crystal's structure and ground state.", "In its magnetic order, a distortion strains the crystal by up to 0.6%, which is averaged out in the structure that is given."]}, "run_times": {"this_property": ["r²SCAN single point with electric field gradients, 2 runs (8 atoms, spin-polarised): 24 s (1,728 k-points) and 47 s (4,000 k-points) on 16 vCPUs (AMD EPYC).", "r²SCAN single point (8 atoms, 864 k-points, spin-polarised): 24 s on 16 vCPUs (AMD EPYC).", "Together these used 25 vCPU-minutes."]}}